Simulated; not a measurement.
{"formula": "TiV3Ga2", "space_group": "C2/m", "property": "orbital make-up of the electronic states", "method": {"name": "r²SCAN, with Löwdin's projections of the states", "program": "our DFT code", "known_error": "In our tests on 61 crystals, our DFT code and VASP agreed within 0.05 eV on a centre and 1 point on a share nine times in ten, but another choice of orbitals often changes a share by 10 to 60% of itself, and typically moves a centre by 0.1 eV, or by 0.3 for an early metal's d and 0.7 for a metal's p."}, "notes": ["Our DFT code projects the states on free atoms' orbitals, made orthogonal by Löwdin's method, and our own script averages over energy, so counts and shares are approximate.", "A shell's centre is the mean energy of the middle 80% of its filled states, over all its element's atoms, and its marks are the means around their 10% and 90% points. Its count includes its share of the bonds, so a formally empty shell has one too.", "Energies are from the Fermi level, and states are counted down to −17 eV. A shell may have gaps between its marks, so its centre is a mean and needn't be a level. Weight in a distant band can pull a mark far out, and the centre too.", "Densities of states are of both spins, and are converged to about 5%, except beside narrow peaks and in dips. Those at the Fermi level are averaged over about 0.1 eV, so beside a steep edge they take in its tail.", "The rest of the states lies in shells that aren't named, such as most elements' outer s, or in no orbital, as between the atoms. Most metals' empty p shells aren't projected on, so their neighbours' counts and shares take in part of that weight.", "The remaining notes are on the crystal's structure and ground state.", "r²SCAN can give a metal moments that are too large, or that the real one lacks, and can choose the wrong order."], "structure": {"cell": {"a": 12.685, "b": 4.225, "c": 8.751, "beta": 132}, "sites": [["Ti", "4i", 0.0887, 0, 0.4637], ["V", "4i", 0.0755, 0, 0.9389], ["V", "4i", 0.2618, 0, 0.8744], ["V", "4i", 0.4182, 0, 0.7858], ["Ga", "4i", 0.2324, 0, 0.3353], ["Ga", "4i", 0.4039, 0, 0.2691]], "relaxed_in": "r²SCAN", "starting_structure": "a calculated one from the Alexandria database"}, "values": {"filled_shells": {"Ti 3d": {"electrons_per_atom": 2.9, "centre_eV": -1.52, "lower_mark_eV": -4.3, "upper_mark_eV": -0.4}, "V 3d": {"electrons_per_atom": 3.9, "centre_eV": -1.5, "lower_mark_eV": -3.4, "upper_mark_eV": -0.4}, "Ga 4s": {"electrons_per_atom": 1.1, "centre_eV": -7.01, "lower_mark_eV": -9.1, "upper_mark_eV": -3.2}, "Ga 4p": {"electrons_per_atom": 2.6, "centre_eV": -2.98, "lower_mark_eV": -6.4, "upper_mark_eV": -0.9}}, "states_at_the_fermi_level_per_eV_per_atom": 0.49, "mean_states_per_eV_per_atom_in_ranges_from_the_fermi_level": {"−1.5 to 0 eV": 1.11, "−0.3 to 0 eV": 0.63, "0 to 0.3 eV": 0.45, "0 to 1.5 eV": 0.79}, "shares_at_the_fermi_level_percent": {"V 3d": 64, "Ti 3d": 21, "Ga 4p": 8, "Ga 4s": 1, "the rest": 5}, "states_at_the_fermi_level_per_eV_per_atom_of_its_element": {"Ti 3d": 0.63, "V 3d": 0.63, "Ga 4s": 0.013, "Ga 4p": 0.12}}, "ground_state": {"method": "r²SCAN", "program": "our DFT code", "energy_above_hull_meV_per_atom": 88, "magnetic_order": "antiferromagnetic"}, "notes_on_the_results": {"notes": ["Within 1.5 eV of the Fermi level the density of states, per eV and atom and averaged over about 0.1 eV, is highest (1.58) at −1.10 eV. It stays above half of that from −1.93 to −0.33 eV, which reaches beyond those 1.5 eV. Within 1.5 eV of the Fermi level it is lowest (0.40) at +0.10 eV."]}, "run_times": {"this_property": ["Our DFT code, r²SCAN single point with density of states (24 atoms, 144 k-points, 896-point k-mesh for the density of states, spin-polarised): 11 min on 16 vCPUs (AMD EPYC)."]}}